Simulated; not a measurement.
{"formula": "AgCoPaO4", "space_group": "Imma", "property": "refractive index and optical absorption", "method": {"name": "r²SCAN+U by independent particles, moved to HSE06's gap, without excitons, local fields, phonons or spin–orbit coupling", "program": "dft", "known_error": "We have no test on magnets, and in our tests on 54 other crystals with direct gaps over 1.2 eV, it missed the refractive index measured below the gap by 3% on average."}, "notes": ["In a magnet one shift for all transitions is crude, and those within an ion's own shell, which colour many such crystals, are missing. If p, d or f levels of Pa form a band edge, spin–orbit coupling mixes them, which can brighten a weak or forbidden transition, though not one that parity forbids, and can shrink the spread between polarisations. r²SCAN+U misplaces the f levels of Pa, so the transitions from or to them are unreliable.", "The onsets share the error of HSE06's gap. In our tests on 44 magnetic insulators of 3d metals, HSE06 missed the measured gap, mostly an edge of absorption, by 0.7 eV on average, and was usually too wide.", "The remaining notes are on the crystal's structure and ground state.", "Few compounds of Pa have been made, so a missing competing phase is likelier than usual.", "In our tests on oxides, the gap in r²SCAN with a U missed measured ones by 0.5 eV on average, and was about as often too wide as too narrow.", "r²SCAN+U can choose the wrong magnetic order, or give one to a crystal that really has none."], "values": {"refractive_index_at_long_wavelengths": 2.14, "electronic_permittivity": 4.59, "refractive_index_at_589_nm": 2.22, "refractive_index_at_589_nm_by_polarisation": {"along a": 2.1, "along b": 2.29, "along c": 2.25}, "birefringence_at_long_wavelengths": 0.17, "birefringence_at_589_nm": 0.19, "abbe_number": 20, "onset_of_direct_absorption_at_1_per_μm_eV": 3.43, "onset_above_band_gap_eV": 0.19, "onset_of_direct_absorption_at_10_per_μm_eV": 4.01, "direct_absorption_at_589_nm_per_μm": 0, "efficiency_of_an_ideal_solar_cell_0.5_μm_thick_by_direct_absorption_percent": 1.5}, "structure": {"cell": {"a": 6.079, "b": 7.135, "c": 9.083}, "sites": [["Ag", "4e", 0, 0.25, 0.6742], ["Co", "4c", 0.25, 0.25, 0.25], ["Pa", "4a", 0, 0, 0], ["O", "8h", 0, 0.0475, 0.2323], ["O", "8i", 0.2186, 0.25, 0.0074]], "relaxed_in": "r²SCAN+U (U = 2.3 eV on Co)", "starting_structure": "a calculated one from the Alexandria database"}, "ground_state": {"method": "r²SCAN+U", "program": "dft", "energy_above_hull_meV_per_atom": 156, "magnetic_order": "antiferromagnetic"}, "notes_on_the_results": {"notes": ["Every transition is moved up by 0.87 eV, which makes the least direct gap 3.30 eV, as in HSE06. The band gap in HSE06 is 3.23 eV, and without phonons nothing is absorbed between the two.", "The transition across r²SCAN+U's least direct gap is forbidden or nearly so: its Kane energy 2|p|²/m is under 0.01 eV. The first transition at that point whose mean Kane energy is 1 eV or more lies 2.62 eV higher.", "Some polarisation reaches 1 per μm at 3.41 eV, and at 3.64 eV all of them do, a spread of 0.22 eV. By axis, it is first reached at 3.45 eV along a, 3.41 eV along b and 3.64 eV along c.", "Up to 10 eV, the mean ε₂, smoothed, has peaks of 3.8 at 5.7 eV and 5.0 at 9.0 eV."]}, "run_times": {"this_property": ["HSE06 single point with band energies (28 atoms, 24 k-points, bands at 4 k-points, spin-polarised): 7.8 min on 16 vCPUs (AMD EPYC).", "r²SCAN+U single point with independent-particle optics, 2 runs (28 atoms, 96 k-points, spin-polarised): 59 s (1 k-point for the optics, 108 empty bands) and 22 min (153 empty bands) on 16 vCPUs (AMD EPYC).", "Together these used 8.2 vCPU-hours."]}}